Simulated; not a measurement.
{"formula": "Ba3CaLa2Cu6O13", "space_group": "Cm", "property": "refractive index and optical absorption", "method": {"name": "r²SCAN by independent particles, moved to HSE06's gap, without excitons, local fields, phonons or spin–orbit coupling", "program": "dft", "known_error": "We have no test on magnets, and in our tests on 54 other crystals with direct gaps over 1.2 eV, it missed the refractive index measured below the gap by 3% on average."}, "notes": ["The onsets share the error of HSE06's gap. In our tests on nine magnetic oxides of copper, HSE06's gap was always wider than the measured one, by 1.4 eV on average.", "Coordinates of k are in the reciprocal axes of the conventional cell.", "The remaining notes are on the crystal's structure and ground state.", "r²SCAN binds monovalent Cu in oxides too weakly against divalent Cu and the metal, by about 0.1 eV for each Cu atom in our test against measurement. So it makes Cu₂O unstable against CuO and Cu, though the real one is stable.", "r²SCAN can choose the wrong magnetic order, or give one to a crystal that really has none."], "caution": "Some of these results are doubtful; see the notes after them.", "values": {"refractive_index_at_long_wavelengths": 2.37, "electronic_permittivity": 5.62, "refractive_index_at_589_nm": 2.67, "refractive_index_at_589_nm_by_polarisation": {"along c": 2.26, "along a": 2.68, "along b": 3.02}, "birefringence_at_long_wavelengths": 0.462, "birefringence_at_589_nm": 0.755, "abbe_number": null, "onset_of_direct_absorption_at_1_per_μm_eV": 2.66, "onset_above_band_gap_eV": 0.46, "onset_of_direct_absorption_at_10_per_μm_eV": 2.89, "direct_absorption_at_589_nm_per_μm": 0, "efficiency_of_an_ideal_solar_cell_0.5_μm_thick_by_direct_absorption_percent": 12.4}, "structure": {"cell": {"a": 7.712, "b": 7.813, "c": 11.83, "beta": 90.33}, "sites": [["Ba", "2a", 0, 0, 0], ["Ba", "2a", -0.0035, 0, 0.3831], ["Ba", "2a", 0.4949, 0, 0.0024], ["Ca", "2a", 0.4964, 0, 0.7007], ["La", "2a", 0.4976, 0, 0.4069], ["La", "2a", 0.9951, 0, 0.6931], ["Cu", "4b", 0.2428, 0.2506, 0.5516], ["Cu", "4b", 0.2475, 0.2312, 0.2015], ["Cu", "4b", 0.2472, 0.2504, 0.8336], ["O", "2a", 0.2476, 0, 0.825], ["O", "2a", 0.249, 0, 0.5519], ["O", "2a", 0.3005, 0, 0.2335], ["O", "2a", 0.7377, 0, 0.5631], ["O", "2a", 0.7473, 0, 0.8266], ["O", "4b", 0.212, 0.2907, 0.3488], ["O", "4b", 0.2519, 0.2575, 0.0508], ["O", "4b", 0.4923, 0.2446, 0.5554], ["O", "4b", 0.4972, 0.2502, 0.8237]], "relaxed_in": "r²SCAN", "starting_structure": "a calculated one from the Materials Project"}, "ground_state": {"method": "r²SCAN", "program": "dft", "energy_above_hull_meV_per_atom": 22, "magnetic_order": "antiferromagnetic"}, "notes_on_the_results": {"notes": ["Every transition is moved up by 1.78 eV, which makes the least direct gap 2.20 eV, as in HSE06. That is also its band gap.", "The transition across r²SCAN's least direct gap, at the zone-boundary point k = (0.5, 0.5, 0), is forbidden or nearly so: its Kane energy 2|p|²/m is under 0.01 eV. The first transition at that point whose mean Kane energy is 1 eV or more lies 0.86 eV higher.", "Direct absorption that is under 1 per μm, but can still matter in a thick piece, begins at the least direct gap of 2.20 eV.", "Some polarisation reaches 1 per μm at 2.55 eV, and at 2.74 eV all of them do, a spread of 0.19 eV. The first polarisation lies along b and the last at 23° from a, 90° apart.", "Up to 9 eV, the mean ε₂, smoothed by 0.1 eV, has peaks of 13 at 3.1 eV and 3.0 at 6.9 eV.", "The mean index rises by 0.4050 from 656 to 486 nm, for an Abbe number of 4.1, which doesn't count, since the crystal absorbs at or near those wavelengths.", "Sunlight (AM1.5G) offers 10.5 mA/cm² above the band gap of 2.20 eV, of which a film 500 nm thick on a mirror, with no reflection at its front, absorbs 7.1. With only the radiative loss of a perfect absorber with that gap, a film's efficiency would be 12.4%. That is as uncertain as the absorption near the edge.", "The shift exceeds the gap that it corrects, so the strength of the absorption near the edge is uncertain. Where that absorption is strong, the index is uncertain too, even at long wavelengths. In a magnet one shift for all transitions is crude, and those within an ion's own shell, which colour many such crystals, are missing. r²SCAN misplaces the f levels of La, so the transitions from or to them are unreliable.", "The remaining notes are on the crystal's structure and ground state.", "Learned potentials relaxed some other structures of this formula and put them higher, and DFT didn't calculate them, so one may still be lower.", "Without a U, the gap in r²SCAN of a compound with moments on an open d shell can be several times too narrow."]}, "run_times": {"this_property": ["HSE06 single point with band energies (25 atoms, 18 k-points, bands at 6 k-points, spin-polarised): 2.2 min on 16 vCPUs (AMD EPYC).", "r²SCAN single point with independent-particle optics (25 atoms, 100 k-points, 50-point k-mesh for the optics, 247 bands, k·p interpolation between the k-points, spin-polarised): 3.9 min on 16 vCPUs (AMD EPYC).", "r²SCAN single point with independent-particle optics (25 atoms, 100 k-points, 1 k-point for the optics, 73 empty bands, spin-polarised): 3.8 min on 16 vCPUs (AMD EPYC).", "Together these used 2.7 vCPU-hours."]}}